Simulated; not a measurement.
{"formula": "Mg2Ga2Te5", "space_group": "P-3m1", "property": "electronic permittivity and Born charges", "method": {"name": "HSE06 perturbation theory, with the ions held, on the structure from r²SCAN+rVV10", "program": "dft", "known_error": "In our tests of HSE06 on 19 crystals without moments, the electronic permittivity was typically 2% from the measured one, and at worst 35% too low."}, "notes": ["The structure's stability wasn't tested in HSE06.", "The remaining notes are on the crystal's structure and ground state.", "The ground state's two gaps alone don't show whether spin–orbit coupling has inverted the bands.", "With spin–orbit coupling a gap in r²SCAN+rVV10 is usually too narrow, unless the bands are inverted, so it needn't be nearer the real one than the gap without."], "caution": "Some of these results are doubtful; see the notes after them.", "structure": {"cell": {"a": 4.216, "c": 17.342}, "sites": [["Mg", "2d", "1/3", "2/3", 0.1], ["Ga", "2d", "1/3", "2/3", 0.6683], ["Te", "1a", 0, 0, 0], ["Te", "2d", "1/3", "2/3", 0.3998], ["Te", "2d", "1/3", "2/3", 0.814]], "relaxed_in": "r²SCAN+rVV10", "starting_structure": "a calculated one, made by putting other elements into a structure from the Materials Project or the Crystallography Open Database and relaxing it with the learned potential PET-OMat"}, "values": {"electronic_permittivity": null, "refractive_index": null, "principal_refractive_indices": null, "birefringence": null, "reflectance_below_the_gap": null, "electronic_polarisability_Å3_per_formula_unit": null, "electronic_permittivity_tensor": null, "born_charges_e": null}, "ground_state": {"method": "r²SCAN+rVV10", "program": "dft", "energy_above_hull_meV_per_atom": 26, "magnetic_order": "none"}, "notes_on_the_results": {"notes": ["The numbers that follow are only as calculated, and are too unsure to count as results. The response to a field didn't converge with the k-points of our usual mesh, and no finer one was run.", "Electronic permittivity ε∞, with the ions held: 7.68 in the plane of a and b and 7.50 along c, with a mean of 7.62. Well below the gap and above the vibrations, the mean gives a refractive index of 2.760, and the birefringence is 0.033, with the lower index for a field along c.", "Born charges in e, as means over directions: Mg +2.47, Ga +2.47 (principal values +1.96, +2.72 and +2.72), Te1 −2.82, Te2 −1.91 (principal values −2.45, −2.45 and −0.83), Te3 −1.62 (principal values −2.10, −1.38 and −1.38).", "Where the gap without exact exchange is narrow or closed, as it is here, HSE06's electronic permittivity can be far off.", "Spin–orbit coupling more than halves the gap in r²SCAN+rVV10, so these values, which leave it out, may be far off.", "The remaining notes are on the crystal's structure and ground state.", "In r²SCAN+rVV10, a gap as narrow as this crystal's is often half the real one, or less."]}, "run_times": {"this_property": ["HSE06 single point (9 atoms, 36 k-points): 14 s on 16 vCPUs (AMD EPYC).", "HSE06 DFPT permittivity and Born charges with their ground state (9 atoms, 36 k-points): 12 min on 32 vCPUs (Intel Xeon).", "Together these used 6.6 vCPU-hours."]}}